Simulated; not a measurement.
{"formula": "RbAgAuCl6", "space_group": "P1", "property": "effective masses", "method": {"name": "r²SCAN+rVV10 without spin–orbit coupling or phonons, as the bare bands' conductivity masses, averaged over each edge's carriers at 300 K", "program": "The DFT code and BoltzTraP2 26.3.1"}, "notes": ["A carrier's mass is the harmonic mean over directions.", "The distance to the next band is the least at one k-point, among the states within 0.1 eV of the edge.", "The moments are held in their order, which a real crystal may have lost at 300 K. Another order, even of nearly the same energy, can halve or double a heavy mass.", "Values are capped at 50 mₑ. A heavier mass is only rough, and the interpolation's noise can make it far too light.", "The remaining notes are on the crystal's structure and ground state.", "Without a U, the gap in r²SCAN+rVV10 of a compound with moments on an open d shell can be several times too narrow.", "r²SCAN+rVV10 can choose the wrong magnetic order, or give one to a crystal that really has none."], "caution": "Some of these results are doubtful; see the notes after them.", "structure": {"cell": {"a": 6.629, "b": 5.717, "c": 7.536, "alpha": 79.25, "beta": 113.58, "gamma": 105.07}, "sites": [["Rb", "1a", 0, 0, 0], ["Ag", "1a", 0.6852, 0.1903, 0.3149], ["Au", "1a", 0.366, 0.1886, 0.6144], ["Cl", "1a", 0.0265, -0.0582, 0.5983], ["Cl", "1a", -0.0291, 0.4389, 0.2075], ["Cl", "1a", 0.3994, -0.0775, 0.4352], ["Cl", "1a", 0.3394, 0.4487, 0.7969], ["Cl", "1a", 0.5361, -0.0945, 0.0692], ["Cl", "1a", 0.7066, 0.4191, 0.6047]], "relaxed_in": "r²SCAN+rVV10", "starting_structure": "a calculated one from the Alexandria database"}, "values": {"electron_mass_mₑ": 6.8, "electron_masses_by_direction_mₑ": {"at 4° from [110]": 2.9, "at 18° from c": 11, "at 7° from [1−11]": "over 50"}, "electron_density_of_states_mass_mₑ": 6.4, "effective_density_of_conduction_states_at_300_K_per_cm3": 4e+20, "distance_to_the_next_conduction_band_of_its_spin_eV": 0.61, "hole_mass_mₑ": 15, "hole_masses_by_direction_mₑ": {"at 3° from [110]": 5.6, "at 10° from c": "over 50", "at 20° from [1−11]": "over 50"}, "hole_density_of_states_mass_mₑ": 13, "effective_density_of_valence_states_at_300_K_per_cm3": 1.1e+21, "distance_to_the_next_valence_band_of_its_spin_eV": 0.42}, "ground_state": {"method": "r²SCAN+rVV10", "program": "dft", "energy_above_hull_meV_per_atom": 80, "magnetic_order": "antiferromagnetic"}, "notes_on_the_results": {"notes": ["Electrons: 2.94 mₑ at 4° from [110], 10.9 at 18° from c and 150 at 7° from [1−11], with a harmonic mean of 6.85. Their density-of-states mass, with all bands and valleys, is 6.38 mₑ. At the edge's own wavevector, the next band of its spin lies 0.67 eV higher. Among the states within 0.1 eV of the edge, that vertical distance falls to about 0.61 eV.", "Holes: 5.63 mₑ at 3° from [110], 66 at 10° from c and 260 at 20° from [1−11], with a harmonic mean of 15.3. Their density-of-states mass, with all bands and valleys, is 12.6 mₑ. At the edge's own wavevector, the next band of its spin lies 0.56 eV lower. Among the states within 0.1 eV of the edge, that vertical distance falls to about 0.42 eV.", "The gap of these bands, 0.59 eV, is well under HSE06's, 1.55, so their edges may be other states than the real ones, or have other shapes.", "The magnetic cell is twice as large as the crystal's primitive cell. That folds the bands, so the next band can be the same one, brought from another wavevector.", "The remaining notes are on the crystal's structure and ground state.", "The crystal's relaxation moved far from the starting structure."], "on_the_method": {"known_error": "We have no test on magnets or on bands as narrow as its electrons' and holes', whose masses depend strongly on the functional, and whose real carriers often hop as small polarons."}}, "run_times": {"this_property": ["r²SCAN+rVV10 single point with band energies, 6 runs (18 atoms, 90 k-points, spin-polarised): from 46 s (bands at 7 k-points) to 8.4 min (bands at 320 k-points) on 16 vCPUs (Intel Xeon), summing to 21 min.", "BoltzTraP2, band interpolation and Boltzmann transport (18 atoms, 4 bands, 291 irreducible k-points): 3 s on 4 vCPUs (AMD EPYC).", "Together these used 5.6 vCPU-hours."]}}